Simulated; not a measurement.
{"material": "amorphous Ta₀.₈Sn₀.₂O₂.₄ on monolayer WSe₂", "family": "amorphous insulators on monolayer channels", "design": {"channel": "WSe2", "host": "Ta", "guest": "Sn", "share": 0.2, "nitrogen": 0}, "what": "one cell of amorphous Ta₀.₈Sn₀.₂O₂.₄", "formula": "Sn6Ta24O72", "method": "Quenched from the melt with the learned potential PET-MAD, which also gave the vibrations, and relaxed with its cell in r²SCAN (our DFT code). The gap with vibrations is from one snapshot, so its difference from the gap at rest is noisy. A gap is at Γ. It passes over one filled level for every 20 anions, and up to as many empty ones that are spread over fewer than ten atoms. The optical permittivity is from r²SCAN in VASP.", "check_against_measurements": {"summary": "This method failed its check, against 20 barriers for holes by photoemission on MoS₂ and WS₂ of one or more layers. A change of insulator was 1.31 eV off (root mean square), where 0.5 was allowed and predicting no change gives 1.28. The values were 1.0 eV off, and the worst, one each of TiO₂ and ZnO, 2.5 eV. Three changes of channel on silica were 0.95 eV off, against 0.57. Six conduction edges by internal photoemission were from 0.4 eV too low to 1.4 eV too high. These figures are from before hydrogen was tethered to the anions in the melt. The channel's gap, which the barrier for electrons subtracts, is unchecked, as are the density, the permittivity and the bonds.", "properties": {}}, "caveats": ["By our own rule, a cell is partly crystallised if its cations' strongest Bragg peak is over half a perfect crystal's. Glassy ones have 0.15 to 0.4 of it, and some lie between.", "The hybrid's gaps of these glasses can miss those of real films by about 2 eV either way. Silica's is 9.9 eV against a measured 8.9 (Afanas'ev and Stesmans, 2000)."], "quench_ps": 14.1, "partly_crystallised": false, "density_g_cm3": 6.055, "optical_permittivity_zz": 3.501, "gap_ev": {"r2scan": 3.814, "hse06": 4.904, "dielectric_dependent_pbe0": 6.012, "dielectric_dependent_pbe0_with_vibrations": 5.458}, "cations": {"Sn": {"anions_around": 4.833, "median_bond_angstrom": 1.985}, "Ta": {"anions_around": 5.583, "median_bond_angstrom": 1.952}}, "largest_force_left_ev_angstrom": 0.034, "structure_from_learned_potential": {"lattice_angstrom": [[11.977, 0.0, 0.0], [0.0, 11.977, 0.0], [0.0, 0.0, 11.977]], "sites_fractional": [["O", 0.8047, 0.7838, 0.2644], ["O", 0.0363, 0.9087, 0.2864], ["O", 0.2689, 0.7446, 0.3121], ["O", 0.9112, 0.6818, 0.0727], ["Ta", 0.4842, 0.1643, 0.3546], ["Ta", 0.1407, 0.0466, 0.2686], ["O", 0.0086, 0.8793, 0.9567], ["Ta", 0.9875, 0.2784, 0.4325], ["O", 0.3315, 0.5169, 0.4243], ["O", 0.3802, 0.783, 0.7395], ["Ta", 0.6406, 0.0533, 0.881], ["O", 0.8648, 0.9589, 0.4537], ["O", 0.1418, 0.738, 0.0188], ["O", 0.2078, 0.7288, 0.5243], ["O", 0.8699, 0.2381, 0.3376], ["Ta", 0.3815, 0.8652, 0.3555], ["Ta", 0.2942, 0.4292, 0.0675], ["Ta", 0.8259, 0.1693, 0.7236], ["O", 0.078, 0.418, 0.7452], ["Ta", 0.045, 0.2806, 0.1174], ["O", 0.9353, 0.4185, 0.465], ["O", 0.0035, 0.4171, 0.0469], ["O", 0.4903, 0.259, 0.7521], ["Sn", 0.0983, 0.1373, 0.8176], ["O", 0.0709, 0.9041, 0.5257], ["O", 0.4044, 0.2471, 0.9489], ["O", 0.8588, 0.7212, 0.8548], ["O", 0.5171, 0.1448, 0.5199], ["O", 0.2026, 0.9536, 0.1501], ["O", 0.4255, 0.61, 0.2219], ["O", 0.2337, 0.9375, 0.3757], ["O", 0.9923, 0.7356, 0.3979], ["O", 0.5852, 0.1247, 0.0075], ["Sn", 0.3471, 0.6942, 0.6081], ["O", 0.1423, 0.308, 0.4765], ["O", 0.6356, 0.1593, 0.3337], ["O", 0.2436, 0.5907, 0.6934], ["O", 0.6457, 0.095, 0.7205], ["O", 0.5859, 0.748, 0.8321], ["O", 0.8715, 0.2542, 0.1026], ["O", 0.3955, 0.296, 0.4182], ["Ta", 0.8795, 0.9101, 0.309], ["Ta", 0.8017, 0.6387, 0.181], ["Sn", 0.2381, 0.3065, 0.3464], ["O", 0.8434, 0.3874, 0.8839], ["O", 0.2374, 0.5634, 0.1188], ["O", 0.3074, 0.8677, 0.9404], ["Ta", 0.584, 0.224, 0.6332], ["O", 0.2859, 0.4285, 0.9043], ["Ta", 0.5341, 0.7009, 0.159], ["Ta", 0.1295, 0.8081, 0.4204], ["O", 0.0164, 0.5938, 0.5871], ["O", 0.0736, 0.7251, 0.7884], ["O", 0.7702, 0.4994, 0.0883], ["O", 0.2399, 0.2137, 0.7777], ["O", 0.6253, 0.3503, 0.9586], ["O", 0.9345, 0.1955, 0.5575], ["O", 0.0535, 0.1216, 0.1619], ["Ta", 0.9866, 0.0365, 0.5541], ["Sn", 0.768, 0.1795, 0.2297], ["O", 0.4681, 0.7346, 0.0173], ["O", 0.464, 0.2132, 0.2011], ["O", 0.7727, 0.1571, 0.8724], ["Sn", 0.7215, 0.7689, 0.9171], ["O", 0.6709, 0.2841, 0.1444], ["O", 0.2563, 0.1499, 0.2951], ["O", 0.4394, 0.0145, 0.3503], ["O", 0.2037, 0.3035, 0.0939], ["Ta", 0.0015, 0.7216, 0.9385], ["O", 0.026, 0.5526, 0.8843], ["O", 0.6846, 0.7275, 0.0712], ["O", 0.4922, 0.8247, 0.2465], ["O", 0.342, 0.3864, 0.6611], ["O", 0.0651, 0.2516, 0.9445], ["O", 0.8791, 0.5663, 0.2931], ["O", 0.4487, 0.4141, 0.0814], ["Ta", 0.1677, 0.897, 0.0053], ["O", 0.8147, 0.0208, 0.221], ["O", 0.7381, 0.2697, 0.6392], ["Ta", 0.7662, 0.3633, 0.0241], ["O", 0.2995, 0.4152, 0.2425], ["Ta", 0.4179, 0.4367, 0.5365], ["O", 0.9613, 0.233, 0.7734], ["O", 0.1291, 0.5605, 0.3384], ["O", 0.0872, 0.0628, 0.6702], ["O", 0.0522, 0.0991, 0.406], ["O", 0.5564, 0.3659, 0.5552], ["Ta", 0.0004, 0.3906, 0.8805], ["Ta", 0.4459, 0.8179, 0.8753], ["Ta", 0.2746, 0.5771, 0.2822], ["Ta", 0.5195, 0.2672, 0.0592], ["O", 0.6481, 0.6212, 0.2362], ["Sn", 0.9846, 0.5695, 0.423], ["O", 0.7279, 0.9355, 0.9235], ["O", 0.5076, 0.962, 0.8617], ["O", 0.4185, 0.8042, 0.4887], ["O", 0.4622, 0.5773, 0.5895], ["O", 0.1563, 0.033, 0.9238], ["Ta", 0.0931, 0.5832, 0.7215], ["O", 0.8674, 0.029, 0.6703], ["Ta", 0.347, 0.3121, 0.8105], ["O", 0.0711, 0.3165, 0.2729]]}, "structure_after_r2scan": {"lattice_angstrom": [[12.169, 0.131, 0.264], [0.131, 12.057, 0.108], [0.264, 0.108, 11.609]], "sites_fractional": [["O", 0.794, 0.7832, 0.2706], ["O", 0.041, 0.8996, 0.2829], ["O", 0.2702, 0.75, 0.301], ["O", 0.9039, 0.6836, 0.0744], ["Ta", 0.4932, 0.1561, 0.3631], ["Ta", 0.1368, 0.0411, 0.2654], ["O", 0.0087, 0.8816, 0.9567], ["Ta", 0.9819, 0.2804, 0.4346], ["O", 0.3158, 0.5163, 0.425], ["O", 0.394, 0.7744, 0.7301], ["Ta", 0.6355, 0.0537, 0.8768], ["O", 0.8621, 0.9579, 0.4654], ["O", 0.1373, 0.7377, 0.0214], ["O", 0.2082, 0.737, 0.5262], ["O", 0.8598, 0.2458, 0.3471], ["Ta", 0.375, 0.8685, 0.3484], ["Ta", 0.2993, 0.4212, 0.065], ["Ta", 0.832, 0.1727, 0.7253], ["O", 0.0834, 0.4202, 0.7394], ["Ta", 0.0505, 0.2768, 0.1157], ["O", 0.9439, 0.4249, 0.4678], ["O", 0.0039, 0.4148, 0.0481], ["O", 0.4986, 0.2688, 0.7617], ["Sn", 0.1051, 0.1407, 0.8082], ["O", 0.0654, 0.8954, 0.5217], ["O", 0.3993, 0.2667, 0.9643], ["O", 0.8653, 0.7299, 0.8486], ["O", 0.5205, 0.1478, 0.5281], ["O", 0.2058, 0.9495, 0.1431], ["O", 0.4222, 0.6106, 0.2295], ["O", 0.2266, 0.9321, 0.3757], ["O", 0.9681, 0.7507, 0.4095], ["O", 0.5683, 0.1319, 0.999], ["Sn", 0.3463, 0.691, 0.6005], ["O", 0.1351, 0.2921, 0.4822], ["O", 0.6413, 0.137, 0.3319], ["O", 0.2464, 0.5877, 0.6906], ["O", 0.6469, 0.0949, 0.7146], ["O", 0.5974, 0.7533, 0.821], ["O", 0.8779, 0.2518, 0.1057], ["O", 0.3908, 0.2908, 0.4197], ["Ta", 0.8852, 0.8927, 0.3249], ["Ta", 0.7929, 0.6426, 0.1881], ["Sn", 0.2382, 0.2928, 0.3514], ["O", 0.8465, 0.3891, 0.8842], ["O", 0.2466, 0.5617, 0.1131], ["O", 0.3089, 0.8615, 0.9313], ["Ta", 0.5899, 0.2326, 0.635], ["O", 0.282, 0.4353, 0.8988], ["Ta", 0.5314, 0.6991, 0.1553], ["Ta", 0.1266, 0.7934, 0.4079], ["O", 0.0131, 0.6007, 0.5903], ["O", 0.0802, 0.7278, 0.787], ["O", 0.7733, 0.4945, 0.1037], ["O", 0.2516, 0.2094, 0.7799], ["O", 0.6305, 0.3629, 0.9691], ["O", 0.9295, 0.191, 0.5618], ["O", 0.054, 0.1184, 0.1554], ["Ta", 0.9891, 0.0273, 0.5558], ["Sn", 0.7809, 0.1674, 0.2344], ["O", 0.4684, 0.7228, 0.0086], ["O", 0.4701, 0.2201, 0.2117], ["O", 0.7647, 0.1589, 0.8751], ["Sn", 0.7251, 0.7749, 0.9096], ["O", 0.6775, 0.2663, 0.1442], ["O", 0.2486, 0.1432, 0.2871], ["O", 0.4348, 0.0154, 0.3542], ["O", 0.2062, 0.2994, 0.0939], ["Ta", 0.0008, 0.7276, 0.9397], ["O", 0.0228, 0.5546, 0.8822], ["O", 0.6809, 0.7251, 0.0673], ["O", 0.4853, 0.829, 0.2302], ["O", 0.3465, 0.3857, 0.6595], ["O", 0.0756, 0.2547, 0.9386], ["O", 0.872, 0.57, 0.3014], ["O", 0.4489, 0.419, 0.0942], ["Ta", 0.1695, 0.8938, 0.9991], ["O", 0.8352, 0.0123, 0.231], ["O", 0.7391, 0.2754, 0.6435], ["Ta", 0.7713, 0.3633, 0.0321], ["O", 0.2752, 0.417, 0.2482], ["Ta", 0.4171, 0.4345, 0.5263], ["O", 0.9633, 0.2332, 0.7774], ["O", 0.1228, 0.6181, 0.3472], ["O", 0.0963, 0.0656, 0.6603], ["O", 0.0446, 0.0941, 0.4021], ["O", 0.5562, 0.3653, 0.5412], ["Ta", 0.0017, 0.3924, 0.8787], ["Ta", 0.4522, 0.8138, 0.8672], ["Ta", 0.2733, 0.5812, 0.278], ["Ta", 0.527, 0.2742, 0.0652], ["O", 0.6391, 0.6224, 0.2429], ["Sn", 0.974, 0.5819, 0.4272], ["O", 0.7238, 0.9384, 0.9266], ["O", 0.5094, 0.9586, 0.8607], ["O", 0.4171, 0.8, 0.4787], ["O", 0.4607, 0.5746, 0.572], ["O", 0.1558, 0.0289, 0.9143], ["Ta", 0.096, 0.586, 0.7205], ["O", 0.8762, 0.0284, 0.6866], ["Ta", 0.3481, 0.3135, 0.8143], ["O", 0.0664, 0.3109, 0.2755]]}, "run_times": ["r²SCAN and HSE06 on the channel in our DFT code, 2 runs (3 to 12 atoms): 24 to 45 s each on 16 vCPUs (AMD EPYC, Intel Xeon).", "melt, quench and vibrations of the glass with PET-MAD, 6 runs (102 atoms): 1,442 to 3,278 s each on 4 vCPUs (AMD EPYC, Intel Xeon).", "r²SCAN relaxation of the glass in our DFT code, 6 runs (102 atoms): 139 to 567 s each on 16 vCPUs (AMD EPYC).", "levels of the glass in our DFT code, once with HSE06 and twice with dielectric-dependent PBE0, 6 runs (102 atoms): 255 to 603 s each on 16 vCPUs (AMD EPYC).", "melt and quench of the film with PET-MAD, 16 runs (131 atoms): 1,231 to 3,398 s each on 4 vCPUs (AMD EPYC, Intel Xeon).", "relaxation of the sheet on the film with PET-MAD and D3, 16 runs (167 atoms): 422 to 732 s each on 4 vCPUs (AMD EPYC).", "r²SCAN+rVV10 relaxation of the stack in our DFT code, 16 runs (167 atoms): 86 to 180 s each on 16 vCPUs (AMD EPYC, Intel Xeon)."]}